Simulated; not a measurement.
{"formula": "Y2MgZrO6", "space_group": "P2_1/c", "property": "electric field gradients and quadrupole couplings", "method": {"name": "r²SCAN", "program": "dft", "known_error": "In our tests on 74 crystals, 83 quadrupole couplings of various elements lay typically 10% from the measured ones, and within 25% four times in five, though small ones can be far off."}, "notes": ["The gradients are for atoms at rest. Vzz is the tensor's principal value of largest size. A coupling is the size of eQVzz/h, for the isotope's tabulated quadrupole moment Q (Stone, IAEA, INDC(NDS)-0833, 2021). A site's number counts its element's sites in the structure's order.", "The remaining notes are on the crystal's structure and ground state.", "The gap in r²SCAN is typically 20 to 30% too narrow, by our tests."], "caution": "Some of these results are doubtful; see the notes after them.", "values": {"sites": {"Y": {"Vzz_1e21_V_per_m2": -9.15, "asymmetry": 0.85}, "Mg": {"Vzz_1e21_V_per_m2": 0.97, "asymmetry": 0.22, "Vzz_axis": "at 87° to its shortest bond (to O)", "isotope": "25Mg", "quadrupole_coupling_size_MHz": 4.67, "highest_NQR_line_MHz": 1.39}, "Zr": {"Vzz_1e21_V_per_m2": -3.52, "asymmetry": 0.87, "isotope": "91Zr", "quadrupole_coupling_size_MHz": 15.0, "highest_NQR_line_MHz": 4.05}, "O1": {"Vzz_1e21_V_per_m2": 2.45, "asymmetry": 0.62, "isotope": "17O", "quadrupole_coupling_size_MHz": 1.52, "highest_NQR_line_MHz": 0.427}, "O2": {"Vzz_1e21_V_per_m2": 2.07, "asymmetry": 0.34, "isotope": "17O", "quadrupole_coupling_size_MHz": 1.28, "highest_NQR_line_MHz": 0.377}, "O3": {"Vzz_1e21_V_per_m2": -1.14, "asymmetry": 0.43, "isotope": "17O", "quadrupole_coupling_size_MHz": 0.705, "highest_NQR_line_MHz": 0.205}}}, "structure": {"cell": {"a": 5.408, "b": 5.687, "c": 9.517, "beta": 123.51}, "sites": [["Y", "4e", 0.2239, 0.0629, 0.7464], ["Mg", "2a", 0, 0, 0], ["Zr", "2d", 0.5, 0, 0.5], ["O", "4e", 0.1273, 0.1948, 0.4361], ["O", "4e", 0.2343, 0.6977, 0.4281], ["O", "4e", 0.3825, 0.0566, 0.252]], "relaxed_in": "r²SCAN", "starting_structure": "a guess, made by putting other elements into a known structure and scaling its cell"}, "ground_state": {"method": "r²SCAN", "program": "dft", "energy_above_hull_meV_per_atom": 51, "magnetic_order": "none"}, "notes_on_the_results": {"notes": ["Where the asymmetry is near 1, Vzz's sign and axis say little."]}, "run_times": {"this_property": ["r²SCAN single point with electric field gradients (20 atoms, 160 k-points): 7 s on 16 vCPUs (AMD EPYC)."]}}